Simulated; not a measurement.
{"formula": "Mo0.639W0.361Se2", "space_group": "P6_3/mmc", "property": "random alloy", "of": {"alloy": "Mo1-xWxSe2", "x": 0.361}, "method": {"name": "r²SCAN+rVV10 on a special quasirandom cell of 108 atoms, at 0 K and without the entropy of mixing; the gap is HSE06's without spin–orbit coupling, self-consistent on one k-point, plus what a dense mesh adds in the end members, and with degenerate band edges averaged", "program": "The DFT code, and icet 4.0 for the arrangement", "known_error": "In our tests on 150 semiconductors to which it gave 1 to 4 eV, HSE06 missed the measured gap by 0.3 eV on average, and was up to about 1 eV too narrow in ionic ones; in 15 alloys, mostly of tetrahedral semiconductors, its bowing was 0.2 eV off on average."}, "notes": ["The distances are means over each shared site's 6 nearest atoms.", "The formation energy is relative to bcc Mo, bcc W and trigonal Se.", "Our list of phases has no other structure of this formula, so none was compared.", "Coordinates of k are in the reciprocal axes of the conventional cell."], "structure": {"cell": {"a": 3.304, "c": 13.115}, "sites": [[{"Mo": 0.639, "W": 0.361}, "2c", "1/3", "2/3", 0.25], ["Se", "4f", "1/3", "2/3", 0.6234]], "relaxed_in": "r²SCAN+rVV10", "starting_structure": "one between the relaxed MoSe2 and WSe2, both begun in the structure of MoSe2, which is a calculated one from the Materials Project"}, "values": {"band_gap_eV": 1.43, "band_gap_with_spin_orbit_eV": 1.4, "gap_type": "indirect", "valence_top_at": "Γ", "conduction_bottom_at": "near k = (0.18, 0.18, 0)", "least_direct_gap_eV": 1.84, "gaps_to_the_conduction_edge_at_other_points_eV": {"K": 1.6}, "bowing_at_this_x_eV": 0.02, "end_members_gaps_in_this_structure_eV": {"MoSe2": 1.39, "WSe2": 1.5}, "mixing_energy_meV_per_atom": -1.1, "interaction_parameter_eV_per_shared_site": -0.014, "formation_energy_eV_per_atom": -0.705, "density_g_per_cm3": 7.65, "volume_Å3_per_atom": 20.66, "volume_above_vegards_law_percent": 0.0, "mean_nearest_neighbour_distances_Å": {"Mo–Se": 2.53, "W–Se": 2.53}}, "ground_state": {"method": "r²SCAN+rVV10", "program": "dft", "energy_above_hull_meV_per_atom": 0}, "notes_on_the_results": {"notes": ["The gap with spin–orbit coupling is HSE06's, less the 0.03 eV that the coupling takes from r²SCAN+rVV10's gap in this cell.", "The structure is the supercell's average, in MoSe2's symmetry, and the atoms lie up to 0.01 Å from its sites. A learned potential took the relaxation's first steps, and DFT finished it."]}, "run_times": {"this_property": ["r²SCAN+rVV10 single point, 4 runs (6 atoms): from 15 s (144 k-points) to 26 s (98 k-points, spin-polarised) on 4 vCPUs, summing to 76 s.", "r²SCAN+rVV10 relaxation, 6 runs (6 atoms): from 12 s (98 k-points, 2 steps) to 2.2 min (98 k-points, 12 steps) on 4 vCPUs, summing to 4.8 min.", "r²SCAN+rVV10 relaxation (108 atoms, 2×2×2 k-mesh, 6 steps): 56 min on 16 vCPUs (Intel Xeon).", "r²SCAN+rVV10 single point with band energies, 7 runs (6 atoms): from 7 s (300 k-points, bands at 8 k-points) to 14 s (98 k-points, bands at 70 k-points) on 4 vCPUs, summing to 73 s.", "r²SCAN+rVV10 single point with band energies (108 atoms, 1 k-point, bands at 5 k-points): 12 min on 16 vCPUs (Intel Xeon).", "The learned potential PET-MAD, first guess at the structure, which DFT may not use (6 atoms): 13 s on 4 vCPUs (Intel Xeon).", "The learned potential PET-MAD, relaxations of the shaken end members, with the choice of their supercell (108 atoms): 33 s on 4 vCPUs (Intel Xeon).", "HSE06 single point with band energies, 4 runs (6 atoms, bands at 3 k-points): from 32 s to 64 s (both of those: 128 k-points) on 16 vCPUs, summing to 3.1 min.", "icet and the learned potential PET-MAD, search for a special quasirandom structure, and its relaxation to start DFT from (108 atoms): 32 s on 4 vCPUs (Intel Xeon).", "r²SCAN+rVV10+SOC single point with band energies, 2 runs (6 atoms, 18 k-points, bands at 3 k-points): 32 to 45 s each on 4 vCPUs.", "r²SCAN+rVV10+SOC single point with band energies (108 atoms, 1 k-point, bands at 2 k-points): 25 min on 32 vCPUs (AMD EPYC).", "HSE06 single point with unfolded bands (108 atoms, 1 k-point, bands at 3 k-points): 32 min on 32 vCPUs (AMD EPYC).", "Together these used 50 vCPU-hours.", "Its runs, timed or not, include those on its pure end members."]}}